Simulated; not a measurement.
{"material": "VNi₂ on InP(001)", "family": "metallic compounds on III–V and II–VI semiconductors", "design": {"semiconductor": "InP", "face": "(001)", "contact": "VNi2"}, "name": "VNi₂ on InP(001)", "semiconductor": "InP", "semiconductor_face": "(001)", "contact": "VNi2", "contact_structure": "relaxed from COD 1523674", "contact_space_group": "Immm", "spin": "none, so any magnetic order is left out", "terminating_element": null, "segregated_element": null, "method": "Periodic cells of alternating semiconductor and contact, each with two interfaces and its own orientation of the contact, which takes the strain. The learned potential PET-MAD chose each cell's endings and arrangement. Our DFT code then relaxed all but the semiconductor's middle in r²SCAN (PAW, 480 eV). A barrier joins r²SCAN's Fermi level to the bulk's HSE06 band edges through the electrostatic potential in that middle, with spin–orbit coupling in the valence edge. It and the interface energy are means of the cell's two interfaces. The interface energy is against the bulk semiconductor and the strained contact, whose strain energy is the learned potential's, at the chemical potentials given, which are in the middle of any range that is left free, and against the pure element for any added atoms. That with no reservoir has each cell at the potentials that favour it least, of those that the two crystals allow. A relaxation has settled once its forces are under 0.12 eV/Å and the next step promises under 0.03 eV, or once they are under 0.35 eV/Å and two steps have gained under 0.03 eV.", "check_against_measurements": {"summary": "This method failed its comparison with measurements on such contacts. Against 47 published barriers of cleanly laid contacts on III–V crystals, nearly all pure metals and two on an antimony-covered face, it was 0.30 eV off (root mean square), and 0.19 eV too low on average. The difference between two contacts on one crystal was 0.22 eV off, which is worse than the 0.17 eV of predicting none, though the difference between two semiconductors under one metal did beat that. These compounds, the ordered alloys and interface energies are unchecked. So these values are this method's, and aren't known to be a real contact's.", "properties": {}}, "notes": ["every interface is clean and at 0 K; the search lets the outer 3 to 4 Å of each crystal mix, which for a reactive metal can take up most or all of the contact, as that may be only 11 Å thick", "the search is short and can miss the lowest arrangement, and the barriers have no image lowering or band bending", "the k-mesh is shifted to leave out the zone's centre, so states at a band's very edge aren't sampled; a negative barrier means that the Fermi level lies in the band, and its size is rough", "VASP supplied the band edges' small steps from the k-mesh to the true extrema, and the spin–orbit shift"], "caution": "Some of these results are doubtful; see the notes after them.", "electron_barrier_eV": 0.42, "hole_barrier_eV": 0.91, "hse06_band_gap_eV": 1.34, "interface_energy_J_per_m2": 0.16, "interface_energy_with_no_reservoir_J_per_m2": 0.55, "values_are": "means over the cells", "cells_without_a_result": 0, "barrier_standard_error_eV": 0.07, "barrier_standard_error_is": "from these cells' scatter", "chemical_potentials_against_the_elements_eV": {"In": -0.38, "P": -0.38, "V": -0.34, "Ni": -0.17}, "cells": [{"contact_face": "(011)", "contact_strains_percent": [0.3, 0.1], "area_angstrom2": 104.6, "formula": "In49Ni90P55V42", "electron_barrier_eV": 0.25, "hole_barrier_eV": 1.09, "interface_energy_J_per_m2": 0.39, "rough_electron_barriers_at_the_semiconductors_upper_and_lower_faces_from_the_field_in_its_middle_eV": [0.15, 0.34], "k_mesh": [4, 2, 1], "largest_force_eV_per_angstrom": 0.06, "relaxation_settled": true, "thickest_mixed_layer_angstrom": 1.4, "contact_atoms": 132, "contact_atoms_over_3.6_angstrom_from_the_semiconductors": 76, "structure_from_the_learned_potential": {"lattice_angstrom": [[8.349, 0.0, 0.0], [0.0, 12.523, 0.0], [3.753, 0.448, 38.721]], "species": ["Ni", "Ni", "Ni", "Ni", "Ni", "Ni", "Ni", "Ni", "Ni", "Ni", "Ni", "Ni", "Ni", "Ni", "Ni", "Ni", "Ni", "Ni", "Ni", "Ni", "V", "V", "V", "V", "V", "V", "V", "V", "V", "V", "P", "P", "P", "Ni", "Ni", "Ni", "Ni", "Ni", "Ni", "Ni", "Ni", "Ni", "P", "P", "P", "Ni", "P", "In", "In", "In", "In", "In", "In", "In", "P", "P", "P", "P", "P", "P", "In", "In", "In", "In", "In", "In", "P", "P", "P", "P", "P", "P", "In", "In", "In", "In", "In", "In", "P", "P", "P", "P", "P", "P", "In", "In", "In", "In", "In", "In", "P", "P", "P", "P", "P", "P", "In", "In", "In", "In", "In", "In", "P", "P", "P", "P", "P", "P", "In", "In", "In", "In", "In", "In", "P", "P", "P", "P", "P", "P", "In", "In", "In", "In", "In", "In", "P", "P", "P", "P", "P", "P", "In", "In", "In", "In", "In", "In", "V", "V", "P", "P", "P", "P", "P", "P", "Ni", "Ni", "Ni", "Ni", "Ni", "Ni", "Ni", "Ni", "Ni", "Ni", "Ni", "Ni", "Ni", "Ni", "Ni", "Ni", "Ni", "Ni", "Ni", "Ni", "V", "V", "V", "V", "V", "V", "V", "V", "V", "V", "Ni", "Ni", "Ni", "Ni", "Ni", "Ni", "Ni", "Ni", "Ni", "Ni", "Ni", "Ni", "Ni", "Ni", "Ni", "Ni", "Ni", "Ni", "Ni", "Ni", "V", "V", "V", "V", "V", "V", "V", "V", "V", "V", "Ni", "Ni", "Ni", "Ni", "Ni", "Ni", "Ni", "Ni", "Ni", "Ni", "Ni", "Ni", "Ni", "Ni", "Ni", "Ni", "Ni", "Ni", "Ni", "Ni", "V", "V", "V", "V", "V", "V", "V", "V", "V", "V"], "cartesian_positions_angstrom": [[0.586, 3.325, -16.44], [4.719, 12.072, -16.415], [4.783, 9.579, -16.424], [4.781, 4.575, -16.397], [0.642, 5.841, -16.403], [0.538, 0.794, -16.384], [4.832, 7.044, -16.396], [4.723, 2.054, -16.391], [0.628, 8.3, -16.38], [0.55, 10.804, -16.338], [6.645, 3.273, -15.417], [6.72, 8.289, -15.391], [6.606, 0.821, -15.341], [2.449, 9.56, -15.316], [2.384, 2.088, -15.309], [2.593, 7.061, -15.307], [6.634, 10.764, -15.28], [2.527, 4.592, -15.282], [2.381, 12.08, -15.256], [6.751, 5.81, -15.268], [4.49, 8.368, -14.382], [0.196, 2.1, -14.33], [4.258, 10.834, -14.325], [4.248, 0.808, -14.316], [0.31, 4.585, -14.327], [4.286, 3.273, -14.271], [0.259, 9.483, -14.243], [4.597, 5.777, -14.238], [0.176, 12.121, -14.197], [0.432, 7.023, -14.184], [6.119, 12.115, -13.517], [6.32, 4.03, -13.418], [6.732, 7.943, -13.214], [2.404, 8.332, -13.151], [2.116, 0.859, -13.116], [2.499, 5.917, -13.128], [2.172, 10.794, -13.069], [2.098, 3.377, -13.046], [6.211, 1.787, -12.959], [6.146, 10.021, -12.828], [6.976, 5.894, -12.615], [4.661, 7.273, -12.267], [3.909, 2.043, -12.245], [3.992, 9.638, -12.194], [0.023, 1.121, -12.11], [8.023, 3.348, -12.095], [0.706, 5.317, -12.064], [8.326, 10.814, -11.686], [2.756, 6.372, -10.537], [1.912, 2.236, -10.439], [6.043, 2.02, -10.393], [5.906, 6.158, -10.291], [2.35, 10.505, -10.25], [5.968, 10.258, -10.208], [2.129, 8.331, -8.917], [2.178, 4.3, -8.931], [6.152, 12.47, -8.885], [2.123, 0.134, -8.884], [6.254, 4.078, -8.862], [6.234, 8.217, -8.757], [4.143, 12.569, -7.326], [4.172, 4.142, -7.36], [4.134, 8.327, -7.32], [-0.023, 12.521, -7.453], [0.062, 4.196, -7.447], [0.04, 8.345, -7.403], [4.176, 2.098, -5.86], [4.171, 6.23, -5.885], [4.166, 10.446, -5.901], [0.005, 2.09, -5.956], [0.008, 6.255, -5.923], [0.007, 10.448, -5.939], [6.262, 10.436, -4.428], [6.262, 2.087, -4.428], [6.262, 6.262, -4.428], [2.087, 10.436, -4.428], [2.087, 2.087, -4.428], [2.087, 6.262, -4.428], [6.262, 0.0, -2.952], [6.262, 4.174, -2.952], [6.262, 8.349, -2.952], [2.087, 0.0, -2.952], [2.087, 4.174, -2.952], [2.087, 8.349, -2.952], [0.0, 8.349, -1.476], [0.0, 12.524, -1.476], [0.0, 4.174, -1.476], [4.174, 8.349, -1.476], [4.174, 12.524, -1.476], [4.174, 4.174, -1.476], [0.0, 10.436, 0.0], [0.0, 2.087, 0.0], [0.0, 6.262, 0.0], [4.174, 10.436, 0.0], [4.174, 2.087, 0.0], [4.174, 6.262, 0.0], [2.087, 6.262, 1.476], [2.087, 10.436, 1.476], [2.087, 2.087, 1.476], [6.262, 6.262, 1.476], [6.262, 10.436, 1.476], [6.262, 2.087, 1.476], [2.087, 8.349, 2.952], [2.087, 0.0, 2.952], [2.087, 4.174, 2.952], [6.262, 8.349, 2.952], [6.262, 0.0, 2.952], [6.262, 4.174, 2.952], [4.174, 4.174, 4.428], [4.174, 8.349, 4.428], [4.174, 12.524, 4.428], [0.0, 4.174, 4.428], [0.0, 8.349, 4.428], [0.0, 0.0, 4.428], [4.02, 6.261, 5.918], [4.154, 10.425, 5.915], [4.155, 2.097, 5.916], [0.053, 6.261, 5.963], [0.066, 10.426, 5.893], [0.065, 2.096, 5.892], [6.301, 2.045, 7.274], [6.178, 6.264, 7.202], [6.3, 10.482, 7.272], [2.096, 2.12, 7.459], [2.063, 6.259, 7.648], [2.097, 10.401, 7.461], [6.281, 8.35, 8.646], [6.279, 4.178, 8.647], [2.091, 12.523, 8.83], [6.356, 0.002, 8.777], [2.116, 8.41, 9.157], [2.11, 4.108, 9.159], [4.283, 0.012, 10.231], [8.075, 7.853, 10.319], [8.073, 4.675, 10.321], [0.018, 12.525, 10.394], [4.546, 3.97, 10.41], [4.549, 8.555, 10.411], [2.022, 3.873, 11.668], [2.024, 8.649, 11.667], [5.724, 6.263, 11.858], [2.201, 6.261, 12.057], [2.184, 11.021, 12.133], [2.184, 1.504, 12.133], [6.451, 10.045, 12.218], [6.45, 2.483, 12.22], [8.03, 6.263, 12.462], [4.11, 2.534, 12.576], [4.108, 9.99, 12.58], [3.778, 12.524, 12.624], [8.249, 11.25, 12.642], [8.246, 1.275, 12.642], [4.005, 5.038, 12.711], [4.004, 7.485, 12.71], [8.16, 3.77, 12.738], [8.162, 8.757, 12.737], [1.687, 5.021, 13.826], [1.686, 7.502, 13.824], [5.848, 1.194, 13.819], [5.85, 11.331, 13.818], [1.662, 12.525, 13.824], [5.888, 8.736, 13.874], [5.886, 3.787, 13.878], [1.71, 9.923, 13.898], [1.709, 2.601, 13.899], [5.907, 6.26, 13.943], [3.634, 1.244, 14.883], [3.635, 11.283, 14.881], [7.784, 12.525, 14.893], [7.821, 7.516, 14.904], [7.796, 2.5, 14.91], [7.82, 5.006, 14.906], [7.798, 10.024, 14.907], [3.64, 3.77, 14.925], [3.642, 8.754, 14.921], [3.643, 6.261, 14.957], [1.362, 6.26, 15.963], [1.342, 11.27, 15.949], [1.341, 1.252, 15.952], [5.523, 10.027, 15.955], [5.521, 2.495, 15.96], [5.518, 12.523, 15.953], [1.356, 8.748, 15.974], [1.354, 3.772, 15.979], [5.532, 7.522, 15.991], [5.531, 5.0, 15.994], [7.414, 8.771, 17.021], [3.24, 7.516, 17.034], [7.402, 11.274, 17.026], [3.232, 10.023, 17.01], [7.401, 1.248, 17.028], [3.226, 12.522, 17.002], [7.411, 3.75, 17.025], [3.23, 2.499, 17.018], [7.418, 6.26, 17.025], [3.238, 5.006, 17.037], [5.131, 8.789, 18.086], [0.954, 7.511, 18.089], [5.12, 11.276, 18.089], [0.951, 10.02, 18.079], [5.12, 1.241, 18.09], [0.944, 12.523, 18.076], [5.128, 3.738, 18.09], [0.947, 2.502, 18.088], [5.134, 6.264, 18.097], [0.95, 5.007, 18.092], [2.854, 8.77, 19.126], [7.026, 7.516, 19.13], [2.843, 11.271, 19.127], [7.02, 10.02, 19.145], [2.839, 1.24, 19.131], [7.005, 12.522, 19.154], [2.846, 3.754, 19.136], [7.015, 2.502, 19.15], [2.852, 6.261, 19.134], [7.021, 5.007, 19.134], [0.556, 8.76, 20.2], [4.735, 7.523, 20.197], [0.537, 11.27, 20.194], [4.722, 10.02, 20.223], [0.53, 1.247, 20.208], [4.698, 12.513, 20.232], [0.545, 3.757, 20.214], [4.713, 2.496, 20.208], [0.556, 6.257, 20.2], [4.725, 5.018, 20.196], [6.637, 8.754, 21.259], [2.474, 7.507, 21.236], [6.587, 11.269, 21.279], [2.457, 10.017, 21.228], [6.577, 1.257, 21.28], [2.418, 12.497, 21.269], [6.611, 3.776, 21.267], [2.426, 2.484, 21.202], [6.638, 6.267, 21.258], [2.454, 5.026, 21.252]]}, "structure_relaxed_in_r2scan": {"lattice_angstrom": [[8.349, 0.0, 0.0], [0.0, 12.523, 0.0], [3.778, 0.445, 38.757]], "species": ["Ni", "Ni", "Ni", "Ni", "Ni", "Ni", "Ni", "Ni", "Ni", "Ni", "Ni", "Ni", "Ni", "Ni", "Ni", "Ni", "Ni", "Ni", "Ni", "Ni", "V", "V", "V", "V", "V", "V", "V", "V", "V", "V", "P", "P", "P", "Ni", "Ni", "Ni", "Ni", "Ni", "Ni", "Ni", "Ni", "Ni", "P", "P", "P", "Ni", "P", "In", "In", "In", "In", "In", "In", "In", "P", "P", "P", "P", "P", "P", "In", "In", "In", "In", "In", "In", "P", "P", "P", "P", "P", "P", "In", "In", "In", "In", "In", "In", "P", "P", "P", "P", "P", "P", "In", "In", "In", "In", "In", "In", "P", "P", "P", "P", "P", "P", "In", "In", "In", "In", "In", "In", "P", "P", "P", "P", "P", "P", "In", "In", "In", "In", "In", "In", "P", "P", "P", "P", "P", "P", "In", "In", "In", "In", "In", "In", "P", "P", "P", "P", "P", "P", "In", "In", "In", "In", "In", "In", "V", "V", "P", "P", "P", "P", "P", "P", "Ni", "Ni", "Ni", "Ni", "Ni", "Ni", "Ni", "Ni", "Ni", "Ni", "Ni", "Ni", "Ni", "Ni", "Ni", "Ni", "Ni", "Ni", "Ni", "Ni", "V", "V", "V", "V", "V", "V", "V", "V", "V", "V", "Ni", "Ni", "Ni", "Ni", "Ni", "Ni", "Ni", "Ni", "Ni", "Ni", "Ni", "Ni", "Ni", "Ni", "Ni", "Ni", "Ni", "Ni", "Ni", "Ni", "V", "V", "V", "V", "V", "V", "V", "V", "V", "V", "Ni", "Ni", "Ni", "Ni", "Ni", "Ni", "Ni", "Ni", "Ni", "Ni", "Ni", "Ni", "Ni", "Ni", "Ni", "Ni", "Ni", "Ni", "Ni", "Ni", "V", "V", "V", "V", "V", "V", "V", "V", "V", "V"], "cartesian_positions_angstrom": [[0.576, 3.34, -16.445], [4.7, 12.077, -16.424], [4.768, 9.572, -16.433], [4.774, 4.591, -16.405], [0.632, 5.847, -16.399], [0.528, 0.804, -16.391], [4.818, 7.051, -16.411], [4.717, 2.072, -16.408], [0.619, 8.301, -16.394], [0.534, 10.812, -16.358], [6.64, 3.266, -15.397], [6.7, 8.291, -15.373], [6.598, 0.818, -15.349], [2.436, 9.559, -15.317], [2.38, 2.097, -15.318], [2.59, 7.066, -15.3], [6.612, 10.778, -15.287], [2.512, 4.605, -15.27], [2.36, 12.08, -15.246], [6.729, 5.798, -15.271], [4.48, 8.41, -14.363], [0.213, 2.109, -14.326], [4.241, 10.845, -14.329], [4.242, 0.828, -14.349], [0.299, 4.593, -14.302], [4.31, 3.306, -14.29], [0.252, 9.502, -14.254], [4.581, 5.806, -14.222], [0.158, 12.137, -14.186], [0.415, 7.064, -14.181], [6.091, 12.121, -13.531], [6.335, 4.052, -13.398], [6.729, 7.986, -13.194], [2.383, 8.333, -13.135], [2.139, 0.882, -13.111], [2.492, 5.921, -13.117], [2.186, 10.783, -13.055], [2.115, 3.376, -13.04], [6.254, 1.764, -12.963], [6.132, 10.042, -12.804], [6.945, 5.937, -12.642], [4.64, 7.279, -12.217], [3.925, 2.069, -12.256], [3.978, 9.63, -12.178], [0.05, 1.076, -12.095], [8.055, 3.298, -12.093], [0.674, 5.328, -12.048], [8.336, 10.807, -11.688], [2.763, 6.35, -10.544], [1.923, 2.216, -10.449], [6.04, 2.023, -10.405], [5.914, 6.154, -10.3], [2.304, 10.463, -10.23], [6.032, 10.263, -10.198], [2.136, 8.298, -8.895], [2.171, 4.283, -8.942], [6.155, 12.477, -8.88], [2.14, 0.117, -8.891], [6.25, 4.076, -8.861], [6.253, 8.213, -8.752], [4.149, 12.561, -7.324], [4.168, 4.126, -7.368], [4.148, 8.315, -7.326], [-0.013, 12.517, -7.457], [0.064, 4.188, -7.453], [0.051, 8.339, -7.396], [4.174, 2.093, -5.853], [4.172, 6.219, -5.88], [4.168, 10.436, -5.896], [0.005, 2.087, -5.947], [0.007, 6.246, -5.915], [0.007, 10.447, -5.929], [6.262, 10.436, -4.428], [6.262, 2.087, -4.428], [6.262, 6.262, -4.428], [2.087, 10.436, -4.428], [2.087, 2.087, -4.428], [2.087, 6.262, -4.428], [6.262, 0.0, -2.952], [6.262, 4.174, -2.952], [6.262, 8.349, -2.952], [2.087, 0.0, -2.952], [2.087, 4.174, -2.952], [2.087, 8.349, -2.952], [0.0, 8.349, -1.476], [0.0, 12.524, -1.476], [0.0, 4.174, -1.476], [4.174, 8.349, -1.476], [4.174, 12.524, -1.476], [4.174, 4.174, -1.476], [0.0, 10.436, 0.0], [0.0, 2.087, 0.0], [0.0, 6.262, 0.0], [4.174, 10.436, 0.0], [4.174, 2.087, 0.0], [4.174, 6.262, 0.0], [2.087, 6.262, 1.476], [2.087, 10.436, 1.476], [2.087, 2.087, 1.476], [6.262, 6.262, 1.476], [6.262, 10.436, 1.476], [6.262, 2.087, 1.476], [2.087, 8.349, 2.952], [2.087, 0.0, 2.952], [2.087, 4.174, 2.952], [6.262, 8.349, 2.952], [6.262, 0.0, 2.952], [6.262, 4.174, 2.952], [4.174, 4.174, 4.428], [4.174, 8.349, 4.428], [4.174, 12.524, 4.428], [0.0, 4.174, 4.428], [0.0, 8.349, 4.428], [0.0, 0.0, 4.428], [4.011, 6.262, 5.912], [4.151, 10.429, 5.905], [4.151, 2.094, 5.905], [0.046, 6.262, 5.951], [0.063, 10.429, 5.881], [0.062, 2.095, 5.881], [6.298, 2.039, 7.267], [6.169, 6.262, 7.202], [6.298, 10.486, 7.266], [2.09, 2.117, 7.451], [2.052, 6.262, 7.649], [2.092, 10.406, 7.452], [6.265, 8.357, 8.644], [6.264, 4.168, 8.645], [2.114, 12.524, 8.829], [6.374, 0.0, 8.777], [2.096, 8.418, 9.137], [2.093, 4.105, 9.137], [4.304, 0.004, 10.236], [8.059, 7.81, 10.315], [8.058, 4.717, 10.315], [0.038, 12.526, 10.391], [4.547, 3.961, 10.43], [4.551, 8.565, 10.431], [2.025, 3.867, 11.653], [2.027, 8.654, 11.652], [5.712, 6.262, 11.849], [2.223, 6.261, 12.054], [2.205, 11.025, 12.15], [2.205, 1.499, 12.154], [6.48, 10.044, 12.228], [6.475, 2.481, 12.228], [7.993, 6.262, 12.494], [4.112, 2.554, 12.614], [4.112, 9.97, 12.615], [3.774, 12.524, 12.617], [8.281, 11.252, 12.629], [8.277, 1.273, 12.63], [4.008, 5.039, 12.717], [4.01, 7.484, 12.718], [8.177, 3.774, 12.712], [8.18, 8.75, 12.711], [1.672, 5.024, 13.822], [1.674, 7.499, 13.821], [5.837, 1.188, 13.812], [5.838, 11.337, 13.81], [1.671, 12.525, 13.835], [5.888, 8.735, 13.889], [5.887, 3.788, 13.892], [1.696, 9.908, 13.89], [1.694, 2.616, 13.892], [5.881, 6.26, 13.94], [3.626, 1.251, 14.878], [3.628, 11.273, 14.875], [7.783, 12.524, 14.874], [7.813, 7.501, 14.892], [7.791, 2.508, 14.902], [7.811, 5.019, 14.894], [7.791, 10.014, 14.898], [3.637, 3.778, 14.913], [3.638, 8.744, 14.91], [3.628, 6.261, 14.954], [1.377, 6.261, 15.969], [1.342, 11.27, 15.945], [1.342, 1.256, 15.95], [5.527, 10.034, 15.952], [5.526, 2.49, 15.956], [5.517, 12.523, 15.949], [1.357, 8.748, 15.98], [1.356, 3.774, 15.985], [5.536, 7.525, 15.997], [5.536, 5.0, 16.0], [7.41, 8.774, 17.027], [3.239, 7.521, 17.046], [7.398, 11.281, 17.032], [3.226, 10.024, 17.017], [7.398, 1.244, 17.037], [3.223, 12.522, 17.006], [7.408, 3.75, 17.033], [3.226, 2.498, 17.026], [7.418, 6.26, 17.035], [3.238, 5.001, 17.05], [5.133, 8.796, 18.096], [0.954, 7.515, 18.098], [5.124, 11.288, 18.095], [0.953, 10.025, 18.079], [5.125, 1.233, 18.095], [0.949, 12.524, 18.089], [5.133, 3.732, 18.099], [0.954, 2.501, 18.092], [5.13, 6.264, 18.099], [0.952, 5.007, 18.105], [2.861, 8.77, 19.137], [7.028, 7.517, 19.141], [2.853, 11.275, 19.141], [7.027, 10.023, 19.16], [2.852, 1.237, 19.142], [7.016, 12.522, 19.177], [2.857, 3.759, 19.149], [7.025, 2.5, 19.168], [2.854, 6.264, 19.142], [7.022, 5.007, 19.149], [0.558, 8.763, 20.21], [4.732, 7.523, 20.212], [0.546, 11.268, 20.211], [4.726, 10.02, 20.24], [0.54, 1.244, 20.225], [4.707, 12.517, 20.256], [0.549, 3.765, 20.228], [4.722, 2.499, 20.225], [0.55, 6.264, 20.211], [4.724, 5.021, 20.217], [6.651, 8.742, 21.286], [2.479, 7.501, 21.268], [6.597, 11.259, 21.314], [2.462, 10.005, 21.258], [6.591, 1.262, 21.31], [2.433, 12.496, 21.293], [6.623, 3.787, 21.296], [2.439, 2.494, 21.232], [6.641, 6.27, 21.284], [2.465, 5.026, 21.281]]}}, {"contact_face": "(101)", "contact_strains_percent": [5.2, -5.5], "area_angstrom2": 69.7, "formula": "In32Ni55P39V30", "electron_barrier_eV": 0.59, "hole_barrier_eV": 0.74, "interface_energy_J_per_m2": 0.09, "rough_electron_barriers_at_the_semiconductors_upper_and_lower_faces_from_the_field_in_its_middle_eV": [0.81, 0.38], "k_mesh": [4, 4, 1], "largest_force_eV_per_angstrom": 0.087, "relaxation_settled": true, "thickest_mixed_layer_angstrom": 2.0, "contact_atoms": 85, "contact_atoms_over_3.6_angstrom_from_the_semiconductors": 44, "structure_from_the_learned_potential": {"lattice_angstrom": [[-8.349, 0.0, 0.0], [-4.174, -8.349, 0.0], [2.794, -1.062, 38.769]], "species": ["V", "V", "V", "V", "V", "Ni", "Ni", "Ni", "Ni", "Ni", "Ni", "Ni", "Ni", "Ni", "Ni", "V", "V", "V", "V", "V", "P", "P", "P", "Ni", "Ni", "Ni", "P", "Ni", "P", "Ni", "In", "In", "In", "In", "P", "P", "P", "P", "In", "In", "In", "In", "P", "P", "P", "P", "In", "In", "In", "In", "P", "P", "P", "P", "In", "In", "In", "In", "P", "P", "P", "P", "In", "In", "In", "In", "P", "P", "P", "P", "In", "In", "In", "In", "P", "P", "P", "P", "In", "In", "In", "In", "P", "P", "P", "P", "In", "In", "In", "In", "P", "P", "P", "P", "P", "P", "V", "V", "V", "V", "V", "Ni", "Ni", "Ni", "Ni", "Ni", "Ni", "Ni", "Ni", "Ni", "Ni", "V", "V", "V", "V", "V", "Ni", "Ni", "Ni", "Ni", "Ni", "Ni", "Ni", "Ni", "Ni", "Ni", "V", "V", "V", "V", "V", "Ni", "Ni", "Ni", "Ni", "Ni", "Ni", "Ni", "Ni", "Ni", "Ni", "V", "V", "V", "V", "V", "Ni", "Ni", "Ni", "Ni", "Ni", "Ni", "Ni", "Ni", "Ni", "Ni"], "cartesian_positions_angstrom": [[-7.738, -4.156, -16.039], [-7.758, -7.521, -16.026], [-3.596, -2.524, -16.015], [-7.764, -0.787, -16.011], [-3.597, -5.815, -15.97], [-1.978, -0.841, -15.266], [-10.333, -7.499, -15.195], [-10.322, -4.158, -15.195], [-6.139, -2.453, -15.142], [-6.128, -5.813, -15.12], [-8.574, -5.84, -14.506], [-8.568, -2.483, -14.5], [-4.353, -0.915, -14.431], [-4.425, -4.163, -14.386], [-4.417, -7.436, -14.36], [-6.885, -7.454, -13.505], [-6.798, -4.078, -13.471], [-2.719, -2.562, -13.397], [-6.966, -0.755, -13.308], [-11.017, -5.84, -13.271], [-1.118, -0.811, -13.213], [-9.271, -7.665, -13.166], [-9.223, -4.185, -13.158], [-5.286, -2.358, -12.762], [-5.278, -5.836, -12.678], [-8.473, -5.952, -12.1], [-4.123, -4.054, -12.1], [-8.57, -2.429, -12.084], [-3.858, -7.355, -11.976], [-2.095, -4.117, -11.265], [-6.569, -2.153, -10.51], [-6.593, -6.193, -10.443], [-10.153, -6.484, -10.279], [-1.63, -1.886, -10.124], [-2.111, -4.201, -8.91], [-6.275, -4.156, -8.902], [-6.236, -0.162, -8.84], [-6.258, -8.188, -8.809], [0.034, 0.04, -7.347], [-4.17, -0.04, -7.337], [-8.347, -4.183, -7.417], [-4.203, -4.172, -7.446], [-4.168, -6.224, -5.903], [-8.354, -6.264, -5.913], [-8.354, -2.09, -5.922], [-4.168, -2.129, -5.898], [-6.262, -2.087, -4.428], [-2.087, -2.087, -4.428], [-6.262, -6.262, -4.428], [-10.436, -6.262, -4.428], [-10.436, -8.349, -2.952], [-6.262, -8.349, -2.952], [-6.262, -4.174, -2.952], [-2.087, -4.174, -2.952], [-4.174, -4.174, -1.476], [-8.349, -4.174, -1.476], [0.0, 0.0, -1.476], [-4.174, 0.0, -1.476], [-4.174, -2.087, 0.0], [-8.349, -2.087, 0.0], [-4.174, -6.262, 0.0], [-8.349, -6.262, 0.0], [-10.436, -6.262, 1.476], [-6.262, -6.262, 1.476], [-6.262, -2.087, 1.476], [-2.087, -2.087, 1.476], [-2.087, -4.174, 2.952], [-6.262, -4.174, 2.952], [-10.436, -8.349, 2.952], [-6.262, -8.349, 2.952], [-4.174, 0.0, 4.428], [0.0, 0.0, 4.428], [-4.174, -4.174, 4.428], [-8.349, -4.174, 4.428], [-8.362, -6.26, 5.872], [-4.185, -6.242, 5.894], [-4.169, -2.096, 5.891], [-8.34, -2.104, 5.942], [-2.121, -2.144, 7.412], [-6.212, -2.135, 7.422], [-10.433, -6.198, 7.358], [-6.295, -6.224, 7.357], [-10.449, -8.303, 8.769], [-6.189, -8.335, 8.783], [-6.207, -4.227, 8.941], [-10.392, -4.201, 8.964], [-8.313, -8.11, 10.173], [-8.278, -3.521, 10.4], [-4.114, -4.98, 10.416], [-8.304, -0.077, 10.388], [-4.682, -2.137, 11.2], [-10.24, -6.876, 12.597], [-6.226, -1.871, 12.659], [-1.934, -0.2, 12.669], [-6.164, -5.225, 12.685], [-1.968, -3.558, 12.727], [-8.593, -1.905, 12.746], [-4.347, -6.798, 12.758], [-4.331, -0.241, 12.903], [-8.532, -5.207, 12.994], [-4.327, -3.571, 13.0], [-6.856, -0.168, 13.89], [-6.836, -3.527, 13.946], [-6.839, -6.907, 13.952], [-2.652, -5.265, 13.971], [-2.649, -1.859, 13.998], [-5.087, -1.86, 14.703], [-0.877, -0.192, 14.698], [-9.258, -6.923, 14.72], [-5.081, -5.256, 14.743], [-9.249, -3.527, 14.746], [-7.648, -1.857, 15.503], [-7.657, -5.226, 15.514], [-3.472, -6.902, 15.534], [-3.463, -3.553, 15.552], [-3.469, -0.21, 15.558], [-5.931, -3.542, 16.331], [-5.944, -0.219, 16.338], [-10.099, -5.229, 16.342], [-5.936, -6.91, 16.352], [-1.75, -1.854, 16.354], [-8.417, -6.894, 17.137], [-8.402, -0.214, 17.134], [-4.243, -1.877, 17.139], [-8.405, -3.536, 17.126], [-4.239, -5.23, 17.138], [-10.901, -6.888, 17.959], [-2.558, -0.21, 17.964], [-6.728, -1.888, 17.958], [-2.556, -3.546, 17.931], [-6.733, -5.22, 17.921], [-5.052, -6.893, 18.758], [-5.058, -0.21, 18.756], [-9.23, -1.88, 18.755], [-5.055, -3.554, 18.751], [-9.23, -5.211, 18.746], [-7.539, -6.884, 19.538], [-7.539, -0.212, 19.552], [-3.37, -1.88, 19.55], [-7.537, -3.565, 19.538], [-3.365, -5.213, 19.556], [-10.046, -6.883, 20.344], [-1.691, -0.213, 20.361], [-5.871, -1.88, 20.357], [-10.044, -3.548, 20.343], [-5.86, -5.228, 20.344], [-4.177, -6.892, 21.17], [-4.197, -0.193, 21.165], [-8.363, -1.893, 21.142], [-4.183, -3.54, 21.174], [-8.371, -5.233, 21.158], [-6.672, -6.887, 21.947], [-6.668, -0.189, 21.978], [-2.499, -1.881, 21.953], [-6.665, -3.568, 21.932], [-10.848, -5.218, 21.981]]}, "structure_relaxed_in_r2scan": {"lattice_angstrom": [[-8.349, 0.0, 0.0], [-4.174, -8.349, 0.0], [2.811, -1.06, 38.825]], "species": ["V", "V", "V", "V", "V", "Ni", "Ni", "Ni", "Ni", "Ni", "Ni", "Ni", "Ni", "Ni", "Ni", "V", "V", "V", "V", "V", "P", "P", "P", "Ni", "Ni", "Ni", "P", "Ni", "P", "Ni", "In", "In", "In", "In", "P", "P", "P", "P", "In", "In", "In", "In", "P", "P", "P", "P", "In", "In", "In", "In", "P", "P", "P", "P", "In", "In", "In", "In", "P", "P", "P", "P", "In", "In", "In", "In", "P", "P", "P", "P", "In", "In", "In", "In", "P", "P", "P", "P", "In", "In", "In", "In", "P", "P", "P", "P", "In", "In", "In", "In", "P", "P", "P", "P", "P", "P", "V", "V", "V", "V", "V", "Ni", "Ni", "Ni", "Ni", "Ni", "Ni", "Ni", "Ni", "Ni", "Ni", "V", "V", "V", "V", "V", "Ni", "Ni", "Ni", "Ni", "Ni", "Ni", "Ni", "Ni", "Ni", "Ni", "V", "V", "V", "V", "V", "Ni", "Ni", "Ni", "Ni", "Ni", "Ni", "Ni", "Ni", "Ni", "Ni", "V", "V", "V", "V", "V", "Ni", "Ni", "Ni", "Ni", "Ni", "Ni", "Ni", "Ni", "Ni", "Ni"], "cartesian_positions_angstrom": [[-7.754, -4.151, -16.042], [-7.768, -7.516, -16.046], [-3.588, -2.516, -15.997], [-7.762, -0.787, -16.013], [-3.584, -5.817, -15.973], [-1.976, -0.841, -15.283], [-10.327, -7.489, -15.23], [-10.323, -4.158, -15.225], [-6.147, -2.465, -15.171], [-6.154, -5.796, -15.144], [-8.566, -5.845, -14.504], [-8.562, -2.476, -14.502], [-4.346, -0.906, -14.45], [-4.429, -4.171, -14.419], [-4.437, -7.424, -14.408], [-6.873, -7.465, -13.524], [-6.78, -4.037, -13.458], [-2.711, -2.607, -13.388], [-6.967, -0.676, -13.331], [-11.012, -5.856, -13.25], [-1.111, -0.833, -13.217], [-9.236, -7.654, -13.168], [-9.207, -4.192, -13.168], [-5.295, -2.31, -12.751], [-5.354, -5.837, -12.673], [-8.423, -5.945, -12.096], [-4.145, -4.052, -12.127], [-8.547, -2.439, -12.083], [-3.896, -7.334, -11.962], [-2.096, -4.105, -11.266], [-6.562, -2.153, -10.501], [-6.559, -6.22, -10.42], [-10.144, -6.464, -10.302], [-1.601, -1.908, -10.112], [-2.124, -4.204, -8.91], [-6.291, -4.161, -8.894], [-6.227, -0.144, -8.862], [-6.259, -8.214, -8.81], [0.04, 0.041, -7.353], [-4.174, -0.049, -7.335], [-8.36, -4.184, -7.411], [-4.211, -4.174, -7.438], [-4.168, -6.228, -5.903], [-8.356, -6.267, -5.914], [-8.355, -2.088, -5.922], [-4.169, -2.129, -5.895], [-6.262, -2.087, -4.428], [-2.087, -2.087, -4.428], [-6.262, -6.262, -4.428], [-10.436, -6.262, -4.428], [-10.436, -8.349, -2.952], [-6.262, -8.349, -2.952], [-6.262, -4.174, -2.952], [-2.087, -4.174, -2.952], [-4.174, -4.174, -1.476], [-8.349, -4.174, -1.476], [0.0, 0.0, -1.476], [-4.174, 0.0, -1.476], [-4.174, -2.087, 0.0], [-8.349, -2.087, 0.0], [-4.174, -6.262, 0.0], [-8.349, -6.262, 0.0], [-10.436, -6.262, 1.476], [-6.262, -6.262, 1.476], [-6.262, -2.087, 1.476], [-2.087, -2.087, 1.476], [-2.087, -4.174, 2.952], [-6.262, -4.174, 2.952], [-10.436, -8.349, 2.952], [-6.262, -8.349, 2.952], [-4.174, 0.0, 4.428], [0.0, 0.0, 4.428], [-4.174, -4.174, 4.428], [-8.349, -4.174, 4.428], [-8.364, -6.264, 5.868], [-4.183, -6.244, 5.89], [-4.165, -2.094, 5.885], [-8.336, -2.105, 5.932], [-2.114, -2.156, 7.393], [-6.21, -2.143, 7.402], [-10.431, -6.21, 7.348], [-6.294, -6.223, 7.336], [-10.456, -8.322, 8.77], [-6.185, -8.339, 8.758], [-6.205, -4.224, 8.915], [-10.372, -4.212, 8.945], [-8.3, -8.14, 10.133], [-8.258, -3.616, 10.411], [-4.098, -4.923, 10.379], [-8.319, -0.099, 10.365], [-4.684, -2.145, 11.207], [-10.167, -6.851, 12.59], [-6.235, -1.879, 12.688], [-1.92, -0.181, 12.664], [-6.153, -5.234, 12.689], [-1.975, -3.554, 12.764], [-8.603, -1.903, 12.753], [-4.367, -6.826, 12.761], [-4.356, -0.259, 12.865], [-8.529, -5.141, 12.978], [-4.362, -3.586, 12.983], [-6.865, -0.134, 13.892], [-6.842, -3.543, 13.999], [-6.88, -6.911, 13.953], [-2.67, -5.276, 13.998], [-2.673, -1.839, 13.994], [-5.102, -1.851, 14.719], [-0.895, -0.188, 14.715], [-9.256, -6.912, 14.739], [-5.095, -5.258, 14.764], [-9.257, -3.523, 14.783], [-7.656, -1.842, 15.473], [-7.658, -5.233, 15.517], [-3.492, -6.9, 15.531], [-3.466, -3.549, 15.53], [-3.487, -0.205, 15.536], [-5.94, -3.527, 16.354], [-5.961, -0.205, 16.355], [-10.111, -5.236, 16.367], [-5.95, -6.925, 16.376], [-1.767, -1.834, 16.37], [-8.417, -6.902, 17.165], [-8.395, -0.215, 17.165], [-4.239, -1.861, 17.154], [-8.401, -3.521, 17.149], [-4.244, -5.228, 17.157], [-10.914, -6.886, 17.983], [-2.562, -0.208, 17.996], [-6.735, -1.877, 17.969], [-2.568, -3.541, 17.928], [-6.744, -5.216, 17.928], [-5.057, -6.894, 18.778], [-5.064, -0.214, 18.784], [-9.241, -1.884, 18.776], [-5.057, -3.542, 18.768], [-9.232, -5.209, 18.766], [-7.54, -6.88, 19.565], [-7.538, -0.21, 19.58], [-3.365, -1.883, 19.569], [-7.532, -3.553, 19.558], [-3.363, -5.203, 19.568], [-10.035, -6.878, 20.374], [-1.678, -0.213, 20.402], [-5.86, -1.87, 20.394], [-10.04, -3.555, 20.367], [-5.861, -5.215, 20.35], [-4.181, -6.872, 21.191], [-4.192, -0.194, 21.187], [-8.362, -1.906, 21.169], [-4.186, -3.545, 21.196], [-8.376, -5.221, 21.182], [-6.654, -6.872, 21.971], [-6.66, -0.177, 22.006], [-2.488, -1.897, 21.982], [-6.644, -3.567, 21.966], [-10.833, -5.208, 22.01]]}}, {"contact_face": "(011)", "contact_strains_percent": [0.3, -4.6], "area_angstrom2": 69.7, "formula": "In32Ni60P38V27", "electron_barrier_eV": 0.47, "hole_barrier_eV": 0.86, "interface_energy_J_per_m2": -0.09, "rough_electron_barriers_at_the_semiconductors_upper_and_lower_faces_from_the_field_in_its_middle_eV": [0.3, 0.65], "k_mesh": [4, 4, 1], "largest_force_eV_per_angstrom": 0.118, "relaxation_settled": true, "thickest_mixed_layer_angstrom": 1.8, "contact_atoms": 87, "contact_atoms_over_3.6_angstrom_from_the_semiconductors": 46, "structure_from_the_learned_potential": {"lattice_angstrom": [[-8.349, 0.0, 0.0], [-4.174, -8.349, 0.0], [-2.205, 3.43, 38.106]], "species": ["Ni", "Ni", "Ni", "Ni", "Ni", "Ni", "Ni", "Ni", "Ni", "Ni", "Ni", "Ni", "Ni", "Ni", "P", "V", "V", "V", "V", "V", "V", "P", "P", "Ni", "P", "P", "Ni", "Ni", "Ni", "In", "In", "In", "In", "P", "P", "P", "P", "In", "In", "In", "In", "P", "P", "P", "P", "In", "In", "In", "In", "P", "P", "P", "P", "In", "In", "In", "In", "P", "P", "P", "P", "In", "In", "In", "In", "P", "P", "P", "P", "In", "In", "In", "In", "P", "P", "P", "P", "In", "In", "In", "In", "P", "P", "P", "P", "In", "In", "In", "In", "Ni", "P", "P", "P", "P", "Ni", "Ni", "Ni", "Ni", "Ni", "Ni", "P", "Ni", "Ni", "Ni", "Ni", "Ni", "Ni", "Ni", "V", "V", "V", "V", "V", "V", "V", "Ni", "Ni", "Ni", "Ni", "Ni", "Ni", "Ni", "Ni", "Ni", "Ni", "Ni", "Ni", "Ni", "Ni", "V", "V", "V", "V", "V", "V", "V", "Ni", "Ni", "Ni", "Ni", "Ni", "Ni", "Ni", "Ni", "Ni", "Ni", "Ni", "Ni", "Ni", "Ni", "V", "V", "V", "V", "V", "V", "V"], "cartesian_positions_angstrom": [[-6.622, -2.092, -15.57], [-2.432, -3.327, -15.552], [-2.431, -0.857, -15.551], [-10.778, -8.054, -15.529], [-6.603, -4.48, -15.53], [-6.59, -6.854, -15.409], [-10.764, -5.678, -15.408], [-4.331, -2.094, -14.547], [-8.552, -0.911, -14.471], [-8.553, -3.275, -14.471], [-8.515, -8.031, -14.446], [-4.341, -4.504, -14.446], [-4.359, -6.894, -14.368], [-8.533, -5.642, -14.368], [-2.095, -2.093, -13.77], [-6.28, -3.233, -13.402], [-6.28, -0.953, -13.402], [-10.452, -6.952, -13.3], [-6.277, -5.584, -13.298], [-6.361, -8.146, -13.138], [-10.536, -4.385, -13.137], [-12.35, -8.288, -12.413], [-8.177, -4.247, -12.413], [-8.588, -2.094, -12.216], [-4.477, -4.15, -12.182], [-4.477, -0.036, -12.183], [-3.869, -2.094, -12.152], [-4.151, -6.219, -11.988], [-8.326, -6.316, -11.988], [-6.388, -2.092, -10.526], [-6.266, -6.3, -10.354], [-10.441, -6.235, -10.354], [-2.029, -2.096, -10.295], [-6.272, -4.148, -8.906], [-6.272, -0.036, -8.905], [-6.248, -8.348, -8.803], [-10.423, -4.189, -8.8], [0.03, -0.003, -7.371], [-4.201, -0.015, -7.396], [-8.318, -4.172, -7.371], [-4.203, -4.16, -7.396], [-4.174, -6.252, -5.91], [-8.348, -6.274, -5.91], [-8.344, -2.089, -5.893], [-4.178, -2.088, -5.899], [-6.262, -2.087, -4.428], [-2.087, -2.087, -4.428], [-6.262, -6.262, -4.428], [-10.436, -6.262, -4.428], [-10.436, -8.349, -2.952], [-6.262, -8.349, -2.952], [-6.262, -4.174, -2.952], [-2.087, -4.174, -2.952], [-4.174, -4.174, -1.476], [-8.349, -4.174, -1.476], [0.0, 0.0, -1.476], [-4.174, 0.0, -1.476], [-4.174, -2.087, 0.0], [-8.349, -2.087, 0.0], [-4.174, -6.262, 0.0], [-8.349, -6.262, 0.0], [-10.436, -6.262, 1.476], [-6.262, -6.262, 1.476], [-6.262, -2.087, 1.476], [-2.087, -2.087, 1.476], [-2.087, -4.174, 2.952], [-6.262, -4.174, 2.952], [-10.436, -8.349, 2.952], [-6.262, -8.349, 2.952], [-4.174, 0.0, 4.428], [0.0, 0.0, 4.428], [-4.174, -4.174, 4.428], [-8.349, -4.174, 4.428], [-8.387, -6.272, 5.91], [-4.153, -6.263, 5.919], [-4.114, -2.082, 5.891], [-8.382, -2.086, 5.929], [-2.102, -2.089, 7.479], [-6.221, -2.028, 7.282], [-10.439, -6.208, 7.454], [-6.279, -6.334, 7.327], [-6.312, -4.17, 8.662], [-6.234, 0.001, 8.838], [-6.25, -8.327, 8.943], [-2.147, -4.168, 9.0], [-8.172, -3.657, 10.284], [-8.286, -0.407, 10.312], [-4.513, -4.452, 10.37], [-8.385, -8.343, 10.401], [-10.452, -4.315, 11.331], [-5.712, -2.215, 11.871], [-10.015, -6.35, 11.916], [-2.255, -2.256, 12.132], [-6.398, -5.794, 12.13], [-8.025, -2.047, 12.395], [-3.909, -6.026, 12.533], [-8.126, -7.058, 12.686], [-8.208, -4.636, 12.692], [-4.004, -1.084, 12.711], [-4.052, -3.494, 12.74], [-4.096, -8.21, 12.96], [-10.21, -8.169, 13.667], [-1.688, -1.034, 13.817], [-1.731, -3.456, 13.84], [-5.879, -7.031, 13.843], [-5.926, -4.616, 13.878], [-5.922, -2.231, 13.961], [-10.086, -5.793, 13.959], [-7.876, -3.456, 14.922], [-7.881, -8.214, 14.943], [-3.692, -4.617, 14.968], [-7.856, -5.82, 14.995], [-3.685, -2.25, 15.0], [-7.846, -1.068, 15.024], [-3.681, -7.0, 15.049], [-1.45, -2.25, 16.023], [-5.644, -8.21, 16.026], [-5.619, -1.028, 16.036], [-9.796, -7.02, 16.038], [-5.625, -5.815, 16.043], [-9.796, -4.616, 16.055], [-5.627, -3.434, 16.055], [-7.527, -2.25, 17.145], [-3.351, -1.048, 17.138], [-11.703, -8.208, 17.157], [-7.53, -4.622, 17.137], [-3.35, -3.432, 17.15], [-7.533, -7.015, 17.133], [-3.353, -5.81, 17.159], [-5.276, -2.233, 18.227], [-1.112, -1.057, 18.218], [-9.462, -8.203, 18.235], [-5.283, -4.62, 18.233], [-9.451, -3.431, 18.237], [-5.297, -7.016, 18.211], [-9.46, -5.819, 18.224], [-3.033, -2.24, 19.31], [-7.213, -1.057, 19.307], [-7.224, -8.208, 19.295], [-3.034, -4.616, 19.312], [-7.202, -3.432, 19.31], [-11.398, -7.009, 19.301], [-7.225, -5.815, 19.292], [-9.093, -2.248, 20.432], [-4.934, -1.058, 20.423], [-4.944, -8.21, 20.388], [-9.106, -4.615, 20.423], [-4.916, -3.423, 20.434], [-9.126, -7.01, 20.41], [-4.944, -5.812, 20.388], [-6.855, -2.261, 21.509], [-2.688, -1.068, 21.471], [-11.061, -8.225, 21.445], [-6.862, -4.606, 21.47], [-2.68, -3.412, 21.509], [-6.865, -7.011, 21.408], [-11.059, -5.796, 21.448]]}, "structure_relaxed_in_r2scan": {"lattice_angstrom": [[-8.349, 0.0, 0.0], [-4.174, -8.349, 0.0], [-2.201, 3.426, 38.146]], "species": ["Ni", "Ni", "Ni", "Ni", "Ni", "Ni", "Ni", "Ni", "Ni", "Ni", "Ni", "Ni", "Ni", "Ni", "P", "V", "V", "V", "V", "V", "V", "P", "P", "Ni", "P", "P", "Ni", "Ni", "Ni", "In", "In", "In", "In", "P", "P", "P", "P", "In", "In", "In", "In", "P", "P", "P", "P", "In", "In", "In", "In", "P", "P", "P", "P", "In", "In", "In", "In", "P", "P", "P", "P", "In", "In", "In", "In", "P", "P", "P", "P", "In", "In", "In", "In", "P", "P", "P", "P", "In", "In", "In", "In", "P", "P", "P", "P", "In", "In", "In", "In", "Ni", "P", "P", "P", "P", "Ni", "Ni", "Ni", "Ni", "Ni", "Ni", "P", "Ni", "Ni", "Ni", "Ni", "Ni", "Ni", "Ni", "V", "V", "V", "V", "V", "V", "V", "Ni", "Ni", "Ni", "Ni", "Ni", "Ni", "Ni", "Ni", "Ni", "Ni", "Ni", "Ni", "Ni", "Ni", "V", "V", "V", "V", "V", "V", "V", "Ni", "Ni", "Ni", "Ni", "Ni", "Ni", "Ni", "Ni", "Ni", "Ni", "Ni", "Ni", "Ni", "Ni", "V", "V", "V", "V", "V", "V", "V"], "cartesian_positions_angstrom": [[-6.654, -2.091, -15.58], [-2.469, -3.338, -15.578], [-2.468, -0.847, -15.577], [-10.797, -8.055, -15.535], [-6.627, -4.477, -15.531], [-6.603, -6.852, -15.413], [-10.782, -5.683, -15.412], [-4.348, -2.097, -14.544], [-8.576, -0.917, -14.456], [-8.574, -3.271, -14.451], [-8.511, -8.024, -14.414], [-4.334, -4.523, -14.403], [-4.378, -6.912, -14.365], [-8.556, -5.632, -14.363], [-2.109, -2.097, -13.814], [-6.283, -3.238, -13.423], [-6.287, -0.948, -13.433], [-10.46, -6.917, -13.268], [-6.284, -5.616, -13.269], [-6.398, -8.166, -13.136], [-10.567, -4.38, -13.133], [-12.358, -8.277, -12.443], [-8.181, -4.261, -12.437], [-8.41, -2.094, -12.154], [-4.508, -4.154, -12.163], [-4.509, -0.032, -12.174], [-3.927, -2.093, -12.117], [-4.14, -6.209, -11.988], [-8.321, -6.326, -11.986], [-6.369, -2.095, -10.46], [-6.262, -6.3, -10.362], [-10.431, -6.235, -10.358], [-2.008, -2.093, -10.336], [-6.265, -4.165, -8.894], [-6.267, -0.022, -8.895], [-6.241, -8.356, -8.829], [-10.415, -4.178, -8.828], [0.025, -0.001, -7.375], [-4.184, -0.016, -7.402], [-8.322, -4.179, -7.375], [-4.184, -4.164, -7.402], [-4.173, -6.252, -5.907], [-8.348, -6.276, -5.907], [-8.346, -2.09, -5.895], [-4.176, -2.089, -5.901], [-6.262, -2.087, -4.428], [-2.087, -2.087, -4.428], [-6.262, -6.262, -4.428], [-10.436, -6.262, -4.428], [-10.436, -8.349, -2.952], [-6.262, -8.349, -2.952], [-6.262, -4.174, -2.952], [-2.087, -4.174, -2.952], [-4.174, -4.174, -1.476], [-8.349, -4.174, -1.476], [0.0, 0.0, -1.476], [-4.174, 0.0, -1.476], [-4.174, -2.087, 0.0], [-8.349, -2.087, 0.0], [-4.174, -6.262, 0.0], [-8.349, -6.262, 0.0], [-10.436, -6.262, 1.476], [-6.262, -6.262, 1.476], [-6.262, -2.087, 1.476], [-2.087, -2.087, 1.476], [-2.087, -4.174, 2.952], [-6.262, -4.174, 2.952], [-10.436, -8.349, 2.952], [-6.262, -8.349, 2.952], [-4.174, 0.0, 4.428], [0.0, 0.0, 4.428], [-4.174, -4.174, 4.428], [-8.349, -4.174, 4.428], [-8.392, -6.269, 5.901], [-4.152, -6.259, 5.916], [-4.124, -2.081, 5.887], [-8.388, -2.087, 5.928], [-2.115, -2.086, 7.476], [-6.226, -2.026, 7.29], [-10.438, -6.207, 7.452], [-6.283, -6.334, 7.314], [-6.327, -4.177, 8.675], [-6.243, 0.007, 8.849], [-6.263, -8.32, 8.932], [-2.16, -4.164, 8.994], [-8.196, -3.626, 10.287], [-8.305, -0.469, 10.297], [-4.528, -4.47, 10.375], [-8.38, -8.344, 10.404], [-10.478, -4.319, 11.316], [-5.681, -2.208, 11.854], [-10.007, -6.344, 11.907], [-2.277, -2.256, 12.125], [-6.426, -5.796, 12.136], [-7.964, -2.068, 12.434], [-3.892, -6.001, 12.547], [-8.129, -7.062, 12.692], [-8.224, -4.645, 12.676], [-3.992, -1.076, 12.713], [-4.052, -3.488, 12.746], [-4.103, -8.207, 12.918], [-10.21, -8.159, 13.646], [-1.665, -1.041, 13.817], [-1.712, -3.466, 13.827], [-5.86, -7.03, 13.84], [-5.915, -4.606, 13.878], [-5.884, -2.218, 13.953], [-10.056, -5.798, 13.956], [-7.856, -3.431, 14.905], [-7.871, -8.213, 14.92], [-3.671, -4.628, 14.946], [-7.846, -5.818, 14.998], [-3.671, -2.244, 15.003], [-7.832, -1.064, 15.0], [-3.677, -7.001, 15.037], [-1.446, -2.249, 16.013], [-5.645, -8.211, 16.022], [-5.622, -1.025, 16.037], [-9.801, -7.021, 16.04], [-5.621, -5.819, 16.036], [-9.787, -4.621, 16.055], [-5.618, -3.43, 16.048], [-7.512, -2.249, 17.15], [-3.344, -1.052, 17.151], [-11.702, -8.213, 17.161], [-7.515, -4.624, 17.142], [-3.334, -3.437, 17.158], [-7.525, -7.018, 17.147], [-3.342, -5.812, 17.165], [-5.274, -2.239, 18.232], [-1.11, -1.05, 18.221], [-9.467, -8.209, 18.249], [-5.274, -4.624, 18.238], [-9.44, -3.428, 18.246], [-5.301, -7.014, 18.223], [-9.46, -5.818, 18.229], [-3.032, -2.238, 19.324], [-7.223, -1.058, 19.318], [-7.237, -8.21, 19.309], [-3.04, -4.614, 19.326], [-7.204, -3.434, 19.321], [-11.412, -7.008, 19.309], [-7.232, -5.813, 19.303], [-9.095, -2.252, 20.454], [-4.932, -1.062, 20.438], [-4.951, -8.215, 20.41], [-9.101, -4.616, 20.44], [-4.918, -3.427, 20.456], [-9.127, -7.013, 20.422], [-4.947, -5.818, 20.41], [-6.874, -2.257, 21.538], [-2.702, -1.071, 21.508], [-11.073, -8.229, 21.488], [-6.874, -4.612, 21.502], [-2.694, -3.424, 21.547], [-6.889, -7.017, 21.448], [-11.07, -5.808, 21.472]]}}, {"contact_face": "(011)", "contact_strains_percent": [5.4, -4.7], "area_angstrom2": 52.3, "formula": "In24Ni50P29V20", "electron_barrier_eV": 0.38, "hole_barrier_eV": 0.96, "interface_energy_J_per_m2": 0.25, "k_mesh": [6, 4, 1], "largest_force_eV_per_angstrom": 0.065, "relaxation_settled": true, "thickest_mixed_layer_angstrom": 2.5, "contact_atoms": 70, "contact_atoms_over_3.6_angstrom_from_the_semiconductors": 37, "structure_from_the_learned_potential": {"lattice_angstrom": [[4.174, 4.174, 0.0], [-8.349, 4.174, 0.0], [-3.026, -1.614, 39.628]], "species": ["Ni", "Ni", "Ni", "Ni", "Ni", "V", "V", "V", "V", "V", "P", "Ni", "Ni", "Ni", "P", "Ni", "Ni", "Ni", "Ni", "Ni", "P", "P", "Ni", "In", "In", "In", "P", "P", "P", "In", "In", "In", "P", "P", "P", "In", "In", "In", "P", "P", "P", "In", "In", "In", "P", "P", "P", "In", "In", "In", "P", "P", "P", "In", "In", "In", "P", "P", "P", "In", "In", "In", "P", "P", "P", "In", "In", "In", "Ni", "P", "P", "P", "P", "Ni", "Ni", "Ni", "Ni", "Ni", "Ni", "Ni", "Ni", "Ni", "Ni", "V", "V", "V", "V", "V", "Ni", "Ni", "Ni", "Ni", "Ni", "Ni", "Ni", "Ni", "Ni", "Ni", "V", "V", "V", "V", "V", "Ni", "Ni", "Ni", "Ni", "Ni", "Ni", "Ni", "Ni", "Ni", "Ni", "V", "V", "V", "V", "V", "Ni", "Ni", "Ni", "Ni", "Ni"], "cartesian_positions_angstrom": [[-5.835, 3.649, -15.881], [-0.749, 3.643, -15.892], [1.71, 3.597, -15.858], [-4.128, 7.813, -15.826], [-3.296, 3.631, -15.775], [-0.599, 5.986, -14.935], [-2.142, 1.605, -14.924], [0.347, 1.686, -14.795], [-5.513, 5.866, -14.788], [-3.091, 5.86, -14.745], [-1.79, 3.852, -13.951], [3.006, 3.949, -13.728], [0.515, 4.106, -13.705], [-6.734, 3.813, -13.618], [-4.623, 4.298, -13.203], [-3.384, 2.488, -12.918], [-1.473, 5.696, -12.695], [1.61, 2.024, -12.649], [-0.892, 2.29, -12.588], [-4.12, 6.352, -12.368], [0.179, 0.384, -12.141], [-0.088, 4.267, -11.638], [2.115, 4.289, -11.422], [-2.414, 6.247, -10.375], [-2.238, 2.448, -10.397], [-5.678, 6.084, -10.282], [2.132, 4.218, -9.035], [-6.21, 4.093, -8.823], [-2.175, 4.275, -8.709], [-4.221, 4.135, -7.231], [4.161, 4.226, -7.452], [0.069, 4.152, -7.485], [-4.186, 6.314, -5.911], [0.008, 2.103, -5.93], [-4.168, 2.001, -5.885], [-2.087, 2.087, -4.428], [-2.087, 6.262, -4.428], [-6.262, 6.262, -4.428], [-2.087, 4.174, -2.952], [-6.262, 4.174, -2.952], [2.087, 4.174, -2.952], [4.174, 4.174, -1.476], [0.0, 4.174, -1.476], [-4.174, 4.174, -1.476], [0.0, 2.087, 0.0], [-4.174, 2.087, 0.0], [-4.174, 6.262, 0.0], [-2.087, 6.262, 1.476], [2.087, 2.087, 1.476], [-2.087, 2.087, 1.476], [-6.262, 4.174, 2.952], [2.087, 4.174, 2.952], [-2.087, 4.174, 2.952], [0.0, 4.174, 4.428], [-4.174, 4.174, 4.428], [0.0, 0.0, 4.428], [-4.171, 2.092, 5.914], [-4.18, 6.257, 5.915], [0.002, 2.084, 5.901], [2.075, 2.079, 7.386], [-2.073, 2.1, 7.381], [-2.092, 6.249, 7.382], [2.048, 4.173, 8.843], [-2.029, 4.175, 8.872], [-6.273, 4.167, 8.875], [-4.15, 3.913, 10.308], [4.132, 4.135, 10.318], [0.033, 4.399, 10.454], [-4.085, 2.18, 12.11], [-4.875, 6.37, 12.271], [0.992, 2.088, 12.319], [-1.858, 2.062, 12.415], [-2.112, 6.256, 12.423], [-0.441, 0.334, 12.822], [-3.733, 4.593, 12.863], [-1.288, 4.304, 12.988], [-6.231, 4.381, 12.947], [1.174, 4.352, 13.024], [-3.539, 6.754, 14.077], [-0.241, 2.461, 14.127], [2.313, 2.498, 14.109], [-2.808, 2.584, 14.244], [-1.036, 6.674, 14.257], [2.554, 4.738, 15.204], [-7.444, 4.733, 15.203], [-2.48, 4.763, 15.245], [-4.923, 4.728, 15.223], [0.029, 4.723, 15.254], [-4.72, 7.0, 16.239], [1.128, 2.821, 16.242], [-1.392, 2.83, 16.281], [-2.241, 7.013, 16.302], [-3.912, 2.834, 16.358], [1.386, 5.096, 17.339], [-0.282, 0.925, 17.314], [-1.138, 5.105, 17.37], [-6.133, 5.109, 17.34], [-3.639, 5.116, 17.375], [-3.409, 7.375, 18.429], [-5.092, 3.206, 18.456], [2.471, 3.187, 18.393], [-2.555, 3.198, 18.44], [-0.03, 3.191, 18.394], [1.04, 1.287, 19.466], [-4.813, 5.466, 19.496], [-1.452, 1.283, 19.447], [-2.308, 5.469, 19.499], [0.202, 5.468, 19.469], [1.298, 3.569, 20.522], [-4.56, 7.749, 20.562], [-1.202, 3.569, 20.534], [-6.243, 3.576, 20.575], [-3.728, 3.572, 20.562], [-3.483, 5.84, 21.63], [-0.972, 5.838, 21.62], [-6.0, 5.845, 21.616], [-2.612, 1.655, 21.559], [-0.122, 1.651, 21.614], [-7.4, 3.907, 22.708], [-4.912, 3.928, 22.673], [2.609, 3.929, 22.679], [-2.375, 3.911, 22.658], [0.144, 3.922, 22.647]]}, "structure_relaxed_in_r2scan": {"lattice_angstrom": [[4.174, 4.174, 0.0], [-8.349, 4.174, 0.0], [-2.987, -1.652, 39.656]], "species": ["Ni", "Ni", "Ni", "Ni", "Ni", "V", "V", "V", "V", "V", "P", "Ni", "Ni", "Ni", "P", "Ni", "Ni", "Ni", "Ni", "Ni", "P", "P", "Ni", "In", "In", "In", "P", "P", "P", "In", "In", "In", "P", "P", "P", "In", "In", "In", "P", "P", "P", "In", "In", "In", "P", "P", "P", "In", "In", "In", "P", "P", "P", "In", "In", "In", "P", "P", "P", "In", "In", "In", "P", "P", "P", "In", "In", "In", "Ni", "P", "P", "P", "P", "Ni", "Ni", "Ni", "Ni", "Ni", "Ni", "Ni", "Ni", "Ni", "Ni", "V", "V", "V", "V", "V", "Ni", "Ni", "Ni", "Ni", "Ni", "Ni", "Ni", "Ni", "Ni", "Ni", "V", "V", "V", "V", "V", "Ni", "Ni", "Ni", "Ni", "Ni", "Ni", "Ni", "Ni", "Ni", "Ni", "V", "V", "V", "V", "V", "Ni", "Ni", "Ni", "Ni", "Ni"], "cartesian_positions_angstrom": [[-5.851, 3.677, -15.887], [-0.769, 3.66, -15.889], [1.71, 3.624, -15.877], [-4.127, 7.835, -15.834], [-3.321, 3.644, -15.71], [-0.618, 5.996, -14.952], [-2.112, 1.594, -14.891], [0.313, 1.709, -14.794], [-5.537, 5.89, -14.825], [-3.1, 5.894, -14.762], [-1.755, 3.89, -13.932], [3.021, 3.94, -13.714], [0.557, 4.096, -13.702], [-6.741, 3.813, -13.613], [-4.632, 4.267, -13.292], [-3.341, 2.522, -12.943], [-1.447, 5.742, -12.686], [1.637, 2.018, -12.639], [-0.864, 2.32, -12.564], [-4.103, 6.293, -12.403], [0.188, 0.393, -12.134], [-0.095, 4.299, -11.645], [2.123, 4.298, -11.404], [-2.453, 6.208, -10.373], [-2.205, 2.45, -10.386], [-5.648, 6.08, -10.29], [2.135, 4.194, -9.037], [-6.2, 4.082, -8.84], [-2.169, 4.261, -8.688], [-4.226, 4.128, -7.226], [4.176, 4.216, -7.454], [0.081, 4.136, -7.474], [-4.189, 6.308, -5.904], [0.009, 2.091, -5.924], [-4.17, 1.996, -5.88], [-2.087, 2.087, -4.428], [-2.087, 6.262, -4.428], [-6.262, 6.262, -4.428], [-2.087, 4.174, -2.952], [-6.262, 4.174, -2.952], [2.087, 4.174, -2.952], [4.174, 4.174, -1.476], [0.0, 4.174, -1.476], [-4.174, 4.174, -1.476], [0.0, 2.087, 0.0], [-4.174, 2.087, 0.0], [-4.174, 6.262, 0.0], [-2.087, 6.262, 1.476], [2.087, 2.087, 1.476], [-2.087, 2.087, 1.476], [-6.262, 4.174, 2.952], [2.087, 4.174, 2.952], [-2.087, 4.174, 2.952], [0.0, 4.174, 4.428], [-4.174, 4.174, 4.428], [0.0, 0.0, 4.428], [-4.17, 2.092, 5.905], [-4.185, 6.259, 5.909], [0.001, 2.084, 5.895], [2.072, 2.083, 7.38], [-2.072, 2.094, 7.376], [-2.093, 6.256, 7.371], [2.041, 4.17, 8.853], [-2.035, 4.179, 8.854], [-6.268, 4.171, 8.874], [-4.135, 3.886, 10.301], [4.137, 4.137, 10.316], [0.004, 4.439, 10.444], [-4.108, 2.176, 12.112], [-4.907, 6.343, 12.274], [0.986, 2.103, 12.326], [-1.854, 2.075, 12.416], [-2.164, 6.238, 12.435], [-0.451, 0.345, 12.808], [-3.748, 4.586, 12.856], [-1.299, 4.297, 12.972], [-6.246, 4.369, 12.934], [1.178, 4.353, 13.018], [-3.58, 6.77, 14.075], [-0.26, 2.47, 14.133], [2.283, 2.501, 14.108], [-2.818, 2.609, 14.228], [-1.048, 6.682, 14.246], [2.555, 4.747, 15.19], [-7.45, 4.756, 15.197], [-2.49, 4.789, 15.228], [-4.925, 4.744, 15.205], [0.037, 4.742, 15.24], [-4.726, 6.999, 16.245], [1.118, 2.83, 16.243], [-1.404, 2.835, 16.271], [-2.248, 7.018, 16.287], [-3.922, 2.836, 16.343], [1.386, 5.109, 17.336], [-0.278, 0.939, 17.315], [-1.133, 5.117, 17.363], [-6.131, 5.122, 17.34], [-3.636, 5.123, 17.37], [-3.405, 7.382, 18.427], [-5.087, 3.21, 18.449], [2.474, 3.194, 18.402], [-2.56, 3.199, 18.444], [-0.032, 3.204, 18.396], [1.037, 1.284, 19.469], [-4.819, 5.46, 19.5], [-1.452, 1.278, 19.456], [-2.313, 5.461, 19.503], [0.197, 5.46, 19.479], [1.315, 3.566, 20.537], [-4.541, 7.742, 20.575], [-1.19, 3.57, 20.55], [-6.225, 3.575, 20.58], [-3.716, 3.57, 20.575], [-3.464, 5.818, 21.655], [-0.978, 5.832, 21.644], [-5.977, 5.833, 21.631], [-2.614, 1.65, 21.573], [-0.109, 1.636, 21.628], [-7.373, 3.879, 22.724], [-4.896, 3.904, 22.701], [2.631, 3.922, 22.688], [-2.353, 3.893, 22.698], [0.161, 3.907, 22.668]]}}], "notes_on_the_results": {"notes": ["in cells 1, 2, 3 and 4 the two interfaces together are rich in the semiconductor's anions, as the search could choose among a face's endings and add atoms; a real contact with fewer to draw on could have another barrier", "in 3 of its 4 cells the two crystals have mixed, so the interface isn't abrupt: the barrier there is that of the mixed layer found, and not of the contact's own crystal and face, and the interface energy includes the heat of that reaction, as far as this thin cell and short search let it go", "the search could add or remove atoms at the chemical potentials given, as if from a reservoir, and the interface energy includes what that gained; had the two crystals been their only source, with pure elements left over, the same cells would give 0.55 J/m², or less if those elements reacted in turn"]}, "run_times": ["structure search with the learned potential PET-MAD, 7 runs (123 to 236 atoms): 562 to 1,577 s each on 16 vCPUs (AMD EPYC, Intel Xeon).", "r²SCAN relaxation in our DFT code (236 atoms): 276 s on 60 vCPUs (Intel Xeon).", "r²SCAN single point in our DFT code (236 atoms): 851 s on 60 vCPUs (AMD EPYC).", "r²SCAN relaxation in our DFT code, 3 runs (123 to 157 atoms): 107 to 239 s each on 16 vCPUs (AMD EPYC).", "r²SCAN single point in our DFT code, 3 runs (123 to 157 atoms): 286 to 346 s each on 16 vCPUs (AMD EPYC, Intel Xeon)."]}